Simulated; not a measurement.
{"title": "The residual resistivity of ZrN (rock salt) with Ru on sites of Zr, 12.0 for each 100 of all its sites, which is 24% of its Zr sites", "composition, at.%": {"Zr": 38.0, "N": 50.0, "Ru": 12.0}, "the perfect crystal": "ZrN (rock salt), Fm-3m (225)", "series": ["The residual resistivity of ZrN (rock salt) with Ru on sites of Zr", "The residual resistivity of ZrN (rock salt) with defects, about 12 for each 100 of all the crystal's sites", "The residual resistivity of nitrides with Ru on sites of the other element, about 12 for each 100 of all the crystal's sites"], "method": "The Kubo–Greenwood formula, summed by our own script on the levels and velocities of plane-wave PAW DFT in VASP 6.6.1, in r²SCAN, PBEsol and LDA, all on structures that PBEsol relaxed at 520 eV on 2×2×2 k-points. Each method has one self-consistent run on each cell, on 8 other inequivalent k-points, at 400 eV, with a Gaussian smearing of 0.1 eV and the PBE PAW datasets N, Zr_sv and Ru. The runs have no spin, and no moments were tried. A periodic cell conducts perfectly by itself, so each one's conductivity, as a mean over directions, was summed with an added scattering rate η of 0.1 to 0.5 eV (a Lorentzian's half width), and fitted to 1/(ρ + aη) + cη. The result is the cells' mean ρ, and the extrapolation is our own. The atoms are at rest, so it leaves out phonons, as well as grain boundaries, surfaces, spin–orbit coupling and localisation beyond the cell.", "structures found by": "Three supercells of different shapes each had 104 Zr and 104 N sites. In each, 25 random Zr atoms were replaced by Ru. Each cell was shaken and relaxed on the learned potential PET-MAD, and PBEsol then relaxed its atoms and its cell. The disorder is frozen in, and wasn't annealed. We didn't calculate whether the crystal would hold so much, or would hold it in this form, so a real film may instead have other defects, clusters or a second phase.", "our tests": "We compared about 680 of our results with about 3 defects for each 100 sites, in PBEsol, with the dilute limit by another method and program, which they needn't match exactly. In hosts with ample carriers, about 530 defects with no spin gave a median of 0.99 times that limit, with four fifths between 0.78 and 1.22 times, and all between 0.3 and 2.5. Another 70 weak scatterers, whose limit is under 5 µΩ·cm, gave 0.8 to 2.3 times, and 34 that were run with spin 0.2 to 1.9. In semimetals and other hosts with few carriers, 46 gave 0.1 to 3.3 times. That leaves out the cases that we call unresolved and ten whose guests lay in another place, and no larger amount was compared. The functionals share these errors, so their spread is no bound on them.", "lab check": "This method narrowly passed its lab check on crystals. r²SCAN (or PBEsol, for three with moments) was off by a factor of 1.32 on average, where our limit for passing is 1.35, against the measured residual resistivities of 21 crystals with 2 to 26% of vacancies or solutes. It gave 0.6 to 1.3 times the measured value, but 3.5 times for one nitride whose perfect crystal is unstable. It put in the right order all ten pairs that differ only in amount, and whose measured values differ by over 20%. None had interstitials or exchanged atoms, and none was of NiAl, TiN, Ru, Mo, Rh or Ir.", "doubts": ["Some of these results are doubtful; see the notes after them."], "results": {"r²SCAN": {"the residual resistivity, in µΩ·cm": 385, "the same from each cell alone, µΩ·cm": [446, 297, 413], "the same from η of 0.2 to 0.6 eV, µΩ·cm": 375, "the same for the perfect crystal, which should give zero, µΩ·cm": 0.1, "states at the Fermi level, per eV and atom": 0.25, "the perfect crystal's states there": 0.31}, "PBEsol": {"the residual resistivity, in µΩ·cm": 346, "the same from each cell alone, µΩ·cm": [411, 280, 348], "the same from η of 0.2 to 0.6 eV, µΩ·cm": 334, "the same for the perfect crystal, which should give zero, µΩ·cm": 0.1, "states at the Fermi level, per eV and atom": 0.27, "the perfect crystal's states there": 0.32}, "LDA": {"the residual resistivity, in µΩ·cm": 344, "the same from each cell alone, µΩ·cm": [408, 279, 345], "the same from η of 0.2 to 0.6 eV, µΩ·cm": 332, "the same for the perfect crystal, which should give zero, µΩ·cm": 0.1, "states at the Fermi level, per eV and atom": 0.27, "the perfect crystal's states there": 0.32}}, "the methods' range, as % of their mean": 11, "the resistivity over the number of defects for each 100 of all the sites, µΩ·cm": {"r²SCAN": 32, "PBEsol": 29, "LDA": 29}, "each element's rough share of the states at the Fermi level within the atoms' spheres, in r²SCAN, %": {"Zr": 50, "N": 15, "Ru": 35}, "the relaxed cells, in PBEsol": {"density, g/cm³": 7.84, "the perfect crystal's density, g/cm³": 7.4, "swelling over the perfect crystal with as many sites, % by volume (unsure by 0.5 points or more)": -3.5, "the largest principal strain of any cell against the perfect crystal, at equal volumes, % (unsure by up to 2 points)": 1.3, "rms move of the atoms from their sites, Å": 0.19, "shortest and typical distance from an atom of the first element to the nearest of the second, Å": {"Ru–Ru": [2.66, 3.26], "Ru–Zr": [2.61, 2.9], "Ru–N": [1.94, 2.1], "Zr–Zr": [2.94, 3.11], "Zr–N": [2.03, 2.19], "N–N": [2.63, 3.0]}}, "the first cell": {"vectors, Å": [[6.769, -9.022, 6.741], [-11.301, -6.742, 0.051], [4.56, -6.724, -11.226]], "atoms, Å": [["N", -2.37, -18.38, -4.6], ["N", -2.2, -8.85, -8.91], ["N", 6.79, -15.72, -2.12], ["N", 9.22, -13.5, -2.27], ["N", -0.02, -17.95, -2.23], ["N", 2.38, -11.17, -6.74], ["N", 4.61, -9.03, -6.74], ["N", -4.46, -13.75, -6.68], ["N", 0.1, -15.73, -4.45], ["N", 2.07, -13.45, -4.54], ["N", 4.38, -11.31, -4.47], ["N", -4.3, -15.71, -4.41], ["N", 2.29, -15.6, -2.23], ["N", 5.08, -13.47, -1.76], ["N", 6.79, -11.4, -2.19], ["N", -2.23, -15.81, -2.22], ["N", -4.48, -8.93, -6.7], ["N", 4.49, -15.61, 0.2], ["N", 6.86, -13.53, 0.18], ["N", -2.27, -18.02, 0.03], ["N", -1.95, -11.12, -6.63], ["N", 0.14, -9.04, -6.7], ["N", 2.29, -6.76, -6.73], ["N", -6.87, -11.17, -6.68], ["N", -2.27, -13.18, -4.43], ["N", -0.05, -11.23, -4.56], ["N", 2.26, -8.98, -4.54], ["N", 4.65, -6.8, -4.44], ["N", -4.48, -11.19, -4.44], ["N", -0.07, -13.48, -2.3], ["N", 2.25, -11.25, -2.29], ["N", 4.49, -9.05, -2.25], ["N", -4.52, -13.52, -2.21], ["N", 0.08, -15.71, 0.02], ["N", 2.59, -13.59, -0.19], ["N", 4.52, -11.25, 0.01], ["N", -4.53, -15.81, 0.06], ["N", -4.57, -6.79, -4.57], ["N", 4.55, -13.55, 2.35], ["N", 6.78, -11.3, 2.27], ["N", -2.22, -15.76, 2.37], ["N", -2.21, -8.82, -4.47], ["N", -0.32, -6.74, -4.42], ["N", 2.33, -4.38, -4.44], ["N", -6.73, -9.01, -4.53], ["N", -2.26, -11.25, -2.2], ["N", 0.01, -9.04, -2.26], ["N", 2.3, -6.7, -2.26], ["N", -6.71, -11.15, -2.2], ["N", -2.41, -13.51, 0.05], ["N", 0.02, -11.3, 0.0], ["N", 2.26, -9.02, 0.02], ["N", 4.48, -6.92, 0.07], ["N", -4.45, -11.27, 0.03], ["N", 0.05, -13.57, 1.92], ["N", 2.29, -11.31, 2.1], ["N", 4.48, -9.05, 2.33], ["N", -4.59, -13.5, 2.33], ["N", -6.73, -6.7, -2.15], ["N", -4.37, -4.7, -2.31], ["N", 4.28, -11.26, 4.52], ["N", -4.55, -15.77, 4.59], ["N", -4.44, -9.02, -2.27], ["N", -2.25, -6.75, -2.13], ["N", 0.11, -4.43, -2.19], ["N", -8.78, -8.95, -2.17], ["N", -2.34, -9.03, -0.01], ["N", 0.04, -6.68, 0.04], ["N", 2.42, -4.33, 0.04], ["N", -6.96, -8.61, -0.21], ["N", -2.3, -11.24, 2.28], ["N", 0.02, -9.02, 2.32], ["N", 2.25, -6.81, 2.26], ["N", -6.93, -11.24, 2.2], ["N", -2.38, -13.52, 4.55], ["N", 0.03, -11.06, 4.55], ["N", 2.29, -8.72, 4.67], ["N", 4.5, -6.78, 4.58], ["N", 0.03, -17.99, -6.72], ["N", -6.77, -4.36, 0.17], ["N", 6.81, -18.09, -4.4], ["N", 9.09, -15.84, -4.45], ["N", 0.18, -20.25, -4.43], ["N", -4.55, -6.74, -0.02], ["N", -2.26, -4.48, 0.01], ["N", -0.03, -2.24, -0.06], ["N", -9.0, -6.73, 0.1], ["N", -4.67, -9.01, 2.24], ["N", -2.31, -6.71, 2.28], ["N", -0.04, -4.48, 2.28], ["N", -4.54, -15.8, -9.0], ["N", 2.28, -15.69, -6.68], ["N", 4.66, -13.45, -6.76], ["N", 6.94, -11.34, -7.08], ["N", -2.22, -15.85, -6.65], ["N", 2.27, -17.91, -4.44], ["N", 4.66, -15.58, -4.34], ["N", 7.21, -13.84, -4.06], ["N", -2.25, -13.52, -8.9], ["N", 0.02, -11.2, -8.99], ["N", 2.28, -8.94, -9.0], ["N", 4.52, -6.77, -9.0], ["N", -4.45, -11.15, -9.0], ["N", -0.02, -13.54, -6.74], ["Zr", 6.96, -13.33, -6.07], ["Zr", 2.39, -20.22, -4.49], ["Zr", 4.63, -17.87, -4.44], ["Zr", -0.07, -13.48, -8.98], ["Zr", 2.21, -11.21, -8.9], ["Zr", 4.57, -8.99, -8.92], ["Zr", -0.11, -15.8, -6.69], ["Zr", 2.24, -13.45, -6.75], ["Zr", 4.71, -11.26, -6.65], ["Zr", -0.11, -17.98, -4.49], ["Zr", 2.32, -15.63, -4.45], ["Zr", 0.11, -20.25, -2.19], ["Zr", 2.34, -17.95, -2.16], ["Zr", 4.47, -15.37, -2.12], ["Zr", -4.43, -13.44, -8.88], ["Zr", -2.25, -11.21, -8.84], ["Zr", 0.0, -8.96, -8.88], ["Zr", 2.21, -6.66, -9.03], ["Zr", -4.3, -15.96, -6.52], ["Zr", -2.3, -13.28, -6.6], ["Zr", 4.54, -6.79, -6.7], ["Zr", -0.16, -13.51, -4.5], ["Zr", 2.22, -11.25, -4.55], ["Zr", 4.46, -8.99, -4.52], ["Zr", -2.37, -18.03, -2.47], ["Zr", 0.02, -15.66, -2.18], ["Zr", 4.52, -11.55, -2.31], ["Zr", 0.12, -17.98, -0.01], ["Zr", 6.76, -11.37, -0.01], ["Zr", -2.32, -8.91, -6.65], ["Zr", 0.08, -6.71, -6.56], ["Zr", 2.29, -4.49, -6.73], ["Zr", -4.42, -13.46, -4.49], ["Zr", -0.01, -8.98, -4.49], ["Zr", -4.53, -15.77, -2.2], ["Zr", -2.31, -13.56, -2.23], ["Zr", -0.03, -11.28, -2.24], ["Zr", 2.25, -8.95, -2.23], ["Zr", 4.53, -6.78, -2.25], ["Zr", -2.28, -15.73, 0.09], ["Zr", 2.21, -11.49, -0.08], ["Zr", 4.51, -9.09, 0.01], ["Zr", -2.25, -17.95, 2.35], ["Zr", -0.01, -15.72, 2.28], ["Zr", 2.33, -13.65, 2.11], ["Zr", 4.51, -11.33, 2.32], ["Zr", -6.72, -11.26, -4.5], ["Zr", -4.42, -9.01, -4.52], ["Zr", 0.1, -4.57, -4.39], ["Zr", -4.5, -11.26, -2.21], ["Zr", -2.21, -8.98, -2.26], ["Zr", 0.05, -6.77, -2.23], ["Zr", 2.41, -4.36, -2.15], ["Zr", -4.59, -13.48, 0.06], ["Zr", -2.22, -11.28, 0.07], ["Zr", -0.01, -8.97, 0.0], ["Zr", 2.3, -6.67, 0.05], ["Zr", -4.5, -15.78, 2.36], ["Zr", -2.2, -13.52, 2.32], ["Zr", 0.04, -11.39, 2.32], ["Zr", 2.22, -9.09, 2.28], ["Zr", 4.4, -6.67, 2.31], ["Zr", -2.12, -15.83, 4.61], ["Zr", 4.43, -9.06, 4.57], ["Zr", -4.54, -6.8, -2.26], ["Zr", -2.21, -4.51, -2.23], ["Zr", -4.68, -9.06, -0.07], ["Zr", -2.23, -6.76, 0.06], ["Zr", 0.16, -4.41, 0.02], ["Zr", -4.61, -11.24, 2.25], ["Zr", -2.24, -8.97, 2.26], ["Zr", 0.04, -6.72, 2.25], ["Zr", -4.58, -13.47, 4.6], ["Zr", -2.24, -11.22, 4.52], ["Zr", 0.12, -8.9, 4.63], ["Zr", -4.68, -4.51, -0.14], ["Zr", -2.37, -2.27, -0.05], ["Zr", -11.25, -6.77, 0.03], ["Zr", -6.96, -9.09, 1.91], ["Ru", 6.87, -15.89, -4.32], ["Ru", 9.26, -13.69, -4.46], ["Ru", -2.21, -18.08, -6.73], ["Ru", 4.11, -13.42, -4.65], ["Ru", 6.33, -10.96, -4.27], ["Ru", 7.09, -13.57, -1.99], ["Ru", 0.14, -11.31, -6.73], ["Ru", 2.36, -8.94, -6.81], ["Ru", -2.06, -15.7, -4.42], ["Ru", 2.13, -13.42, -2.48], ["Ru", 2.36, -15.78, -0.08], ["Ru", 4.69, -13.38, 0.23], ["Ru", -4.8, -11.73, -6.86], ["Ru", -2.26, -11.08, -4.45], ["Ru", 2.44, -6.42, -4.65], ["Ru", -0.26, -13.56, -0.19], ["Ru", -2.4, -6.67, -4.26], ["Ru", -0.33, -13.0, 4.76], ["Ru", 1.95, -11.78, 4.15], ["Ru", -6.66, -8.89, -2.31], ["Ru", -0.27, -2.23, -2.27], ["Ru", -6.55, -11.5, -0.05], ["Ru", 2.19, -4.63, 2.12], ["Ru", -9.07, -8.93, -0.01], ["Ru", -6.8, -6.58, 0.08]]}, "notes_on_the_results": {"doubts": ["Above about 300 µΩ·cm, localisation and the functionals' too small gaps matter, so the true value may be far higher."]}, "run_times": ["relaxations with the learned potential PET-MAD, and not DFT, 4 runs (208 atoms): 28 to 116 s each on 4 vCPUs (AMD EPYC).", "PBEsol relaxation, in VASP, 10 runs (208 atoms): 1,912 to 11,922 s each on 32 vCPUs (AMD EPYC, Intel Xeon).", "r²SCAN single point with optical matrix elements, in VASP, 6 runs (208 atoms): 1,809 to 6,802 s each on 32 vCPUs (AMD EPYC, Intel Xeon).", "PBEsol single point with optical matrix elements, in VASP, 6 runs (208 atoms): 1,784 to 3,837 s each on 32 vCPUs (AMD EPYC, Intel Xeon).", "LDA single point with optical matrix elements, in VASP, 6 runs (208 atoms): 1,789 to 6,240 s each on 32 vCPUs (AMD EPYC, Intel Xeon)."]}